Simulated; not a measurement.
{"series": "A free film of monoclinic (P2₁/c) HfO2 with (010) faces, 6 layers of cations thick, at its crystal's own lattice, with n × (HF taken up) on each face of the cell", "what_changes": "the number n", "about": "These values are gathered from the members' own records, and the series may have further members that aren't given here. A pair of members is compared in the methods that have both. The methods disagree on it if two put it in opposite orders, each by more than any stated margin, and it's otherwise too close to tell if one is within that margin. Signs are counted likewise. A percentage is null where the mean size is within the margin. Agreement between methods doesn't show that they're right.", "quantities": [{"quantity": "the mean surface energy of its two faces, against free HF at 0 K, in J/m²", "methods_and_checks": ["Single points, in VASP unless another code is named, on r²SCAN+rVV10 structures that the learned potential PET-MAD searched, at 0 K with static nuclei. One-shot HSE06 is HSE06's energy and levels on r²SCAN+rVV10's orbitals, without self-consistency. It hasn't been checked against measurements. A search with twice the effort, from another seed, found a lower form, by over 0.02 J/m², in 3 of 34 films with an ending or moved ions that keep their phase. The largest gain was 0.09 J/m², or 8% of their mean surface energy. The records give the forms so found, but a film with no such start may have missed as much."], "members": [{"member": "n = 1", "r²SCAN+rVV10": 0.518, "r²SCAN": 0.347, "PBEsol": 0.345, "LDA": 0.351, "one-shot HSE06": 0.346, "HSE06": 0.343}, {"member": "n = 2", "r²SCAN+rVV10": -0.878, "r²SCAN": -0.968, "PBEsol": -0.878, "LDA": -1.131, "one-shot HSE06": -0.845, "HSE06": -0.849}], "agreement": {"margin": 0.02, "all methods": {"on_each_member's_sign": {"agree": 2, "disagree": 0}, "on_each_pair's_order": {"agree": 1, "disagree": 0}}, "r²SCAN against r²SCAN+rVV10": {"on_each_member's_sign": {"agree": 2, "disagree": 0}, "on_each_pair's_order": {"agree": 1, "disagree": 0}, "mean_difference": -0.131, "mean_absolute_difference_as_percent_of_the_mean_size": 18.7, "mean_absolute_difference_in_changes_between_members_as_percent_of_their_mean_size": 5.8}, "PBEsol against r²SCAN+rVV10": {"on_each_member's_sign": {"agree": 2, "disagree": 0}, "on_each_pair's_order": {"agree": 1, "disagree": 0}, "mean_difference": -0.0865, "mean_absolute_difference_as_percent_of_the_mean_size": 12.4, "mean_absolute_difference_in_changes_between_members_as_percent_of_their_mean_size": 12.4}, "LDA against r²SCAN+rVV10": {"on_each_member's_sign": {"agree": 2, "disagree": 0}, "on_each_pair's_order": {"agree": 1, "disagree": 0}, "mean_difference": -0.21, "mean_absolute_difference_as_percent_of_the_mean_size": 30.1, "mean_absolute_difference_in_changes_between_members_as_percent_of_their_mean_size": 6.2}, "one-shot HSE06 against r²SCAN+rVV10": {"on_each_member's_sign": {"agree": 2, "disagree": 0}, "on_each_pair's_order": {"agree": 1, "disagree": 0}, "mean_difference": -0.0695, "mean_absolute_difference_as_percent_of_the_mean_size": 14.7, "mean_absolute_difference_in_changes_between_members_as_percent_of_their_mean_size": 14.7}, "HSE06 against r²SCAN+rVV10": {"on_each_member's_sign": {"agree": 2, "disagree": 0}, "on_each_pair's_order": {"agree": 1, "disagree": 0}, "mean_difference": -0.073, "mean_absolute_difference_as_percent_of_the_mean_size": 14.6, "mean_absolute_difference_in_changes_between_members_as_percent_of_their_mean_size": 14.6}}}, {"quantity": "the film's energy over the compound's usual crystal, against free HF at 0 K, in meV per cation", "methods_and_checks": ["Single points, in VASP unless another code is named, on r²SCAN+rVV10 structures that the learned potential PET-MAD searched, at 0 K with static nuclei. One-shot HSE06 is HSE06's energy and levels on r²SCAN+rVV10's orbitals, without self-consistency. It hasn't been checked against measurements. A search with twice the effort, from another seed, found a lower form, by over 0.02 J/m², in 3 of 34 films with an ending or moved ions that keep their phase. The largest gain was 0.09 J/m², or 8% of their mean surface energy. The records give the forms so found, but a film with no such start may have missed as much."], "members": [{"member": "n = 1", "r²SCAN+rVV10": 142.1, "r²SCAN": 95.2, "PBEsol": 94.6, "LDA": 96.2, "one-shot HSE06": 94.8, "HSE06": 93.9}, {"member": "n = 2", "r²SCAN+rVV10": -240.7, "r²SCAN": -265.3, "PBEsol": -240.7, "LDA": -309.9, "one-shot HSE06": -231.6, "HSE06": -232.8}], "agreement": {"margin": 3.0, "all methods": {"on_each_member's_sign": {"agree": 2, "disagree": 0}, "on_each_pair's_order": {"agree": 1, "disagree": 0}}, "r²SCAN against r²SCAN+rVV10": {"on_each_member's_sign": {"agree": 2, "disagree": 0}, "on_each_pair's_order": {"agree": 1, "disagree": 0}, "mean_difference": -35.8, "mean_absolute_difference_as_percent_of_the_mean_size": 18.7, "mean_absolute_difference_in_changes_between_members_as_percent_of_their_mean_size": 5.8}, "PBEsol against r²SCAN+rVV10": {"on_each_member's_sign": {"agree": 2, "disagree": 0}, "on_each_pair's_order": {"agree": 1, "disagree": 0}, "mean_difference": -23.8, "mean_absolute_difference_as_percent_of_the_mean_size": 12.4, "mean_absolute_difference_in_changes_between_members_as_percent_of_their_mean_size": 12.4}, "LDA against r²SCAN+rVV10": {"on_each_member's_sign": {"agree": 2, "disagree": 0}, "on_each_pair's_order": {"agree": 1, "disagree": 0}, "mean_difference": -57.5, "mean_absolute_difference_as_percent_of_the_mean_size": 30.1, "mean_absolute_difference_in_changes_between_members_as_percent_of_their_mean_size": 6.1}, "one-shot HSE06 against r²SCAN+rVV10": {"on_each_member's_sign": {"agree": 2, "disagree": 0}, "on_each_pair's_order": {"agree": 1, "disagree": 0}, "mean_difference": -19.1, "mean_absolute_difference_as_percent_of_the_mean_size": 14.7, "mean_absolute_difference_in_changes_between_members_as_percent_of_their_mean_size": 14.7}, "HSE06 against r²SCAN+rVV10": {"on_each_member's_sign": {"agree": 2, "disagree": 0}, "on_each_pair's_order": {"agree": 1, "disagree": 0}, "mean_difference": -20.2, "mean_absolute_difference_as_percent_of_the_mean_size": 14.7, "mean_absolute_difference_in_changes_between_members_as_percent_of_their_mean_size": 14.7}}}, {"quantity": "the film's gap, in eV", "methods_and_checks": ["Single points, in VASP unless another code is named, on r²SCAN+rVV10 structures that the learned potential PET-MAD searched, at 0 K with static nuclei. One-shot HSE06 is HSE06's energy and levels on r²SCAN+rVV10's orbitals, without self-consistency. The crystals' ionisation energies in HSE06, one-shot or self-consistent, against 9 from photoemission on oxides and GaN: 7% off on average (our mark is 10%), and 3 are too large in size; the changes between them are 71% off (mark 50%), and 24 of 27 go the right way. This missed our marks. A search with twice the effort, from another seed, found a lower form, by over 0.02 J/m², in 3 of 34 films with an ending or moved ions that keep their phase. The largest gain was 0.09 J/m², or 8% of their mean surface energy. The records give the forms so found, but a film with no such start may have missed as much. With hydrogen on the faces, the levels depend on which of several nearly tied arrangements is lowest. In 33 of our first 94 watered films with several forms, those within 0.1 eV of each other differed by over 0.5 eV in the vacuum's step, and by up to 1.9 eV, or 30% of an ionisation energy. One-shot gaps are wider than self-consistent ones by 10% in TiO2, 32% in CeO2, and within 5% of them in our other compounds that had both."], "members": [{"member": "n = 1", "r²SCAN+rVV10": 4.74, "one-shot HSE06": 5.98, "HSE06": 5.86}, {"member": "n = 2", "r²SCAN+rVV10": 4.74, "one-shot HSE06": 5.95, "HSE06": 5.85}], "agreement": {"margin": 0.05, "all methods": {"on_each_member's_sign": {"agree": 2, "disagree": 0}, "on_each_pair's_order": {"agree": 0, "disagree": 0, "too_close_to_tell": 1}}, "one-shot HSE06 against r²SCAN+rVV10": {"on_each_member's_sign": {"agree": 2, "disagree": 0}, "on_each_pair's_order": {"agree": 0, "disagree": 0, "too_close_to_tell": 1}, "mean_difference": 1.23, "mean_absolute_difference_as_percent_of_the_mean_size": 25.8, "mean_absolute_difference_in_changes_between_members_as_percent_of_their_mean_size": null}, "HSE06 against r²SCAN+rVV10": {"on_each_member's_sign": {"agree": 2, "disagree": 0}, "on_each_pair's_order": {"agree": 0, "disagree": 0, "too_close_to_tell": 1}, "mean_difference": 1.11, "mean_absolute_difference_as_percent_of_the_mean_size": 23.5, "mean_absolute_difference_in_changes_between_members_as_percent_of_their_mean_size": null}}}, {"quantity": "the crystal's ionisation energy through the film's faces, as their mean, in eV", "methods_and_checks": ["Single points, in VASP unless another code is named, on r²SCAN+rVV10 structures that the learned potential PET-MAD searched, at 0 K with static nuclei. One-shot HSE06 is HSE06's energy and levels on r²SCAN+rVV10's orbitals, without self-consistency. The crystals' ionisation energies in HSE06, one-shot or self-consistent, against 9 from photoemission on oxides and GaN: 7% off on average (our mark is 10%), and 3 are too large in size; the changes between them are 71% off (mark 50%), and 24 of 27 go the right way. This missed our marks. A search with twice the effort, from another seed, found a lower form, by over 0.02 J/m², in 3 of 34 films with an ending or moved ions that keep their phase. The largest gain was 0.09 J/m², or 8% of their mean surface energy. The records give the forms so found, but a film with no such start may have missed as much. With hydrogen on the faces, the levels depend on which of several nearly tied arrangements is lowest. In 33 of our first 94 watered films with several forms, those within 0.1 eV of each other differed by over 0.5 eV in the vacuum's step, and by up to 1.9 eV, or 30% of an ionisation energy. One-shot gaps are wider than self-consistent ones by 10% in TiO2, 32% in CeO2, and within 5% of them in our other compounds that had both."], "members": [{"member": "n = 1", "r²SCAN+rVV10": 7.87, "one-shot HSE06": 8.61, "HSE06": 8.63}, {"member": "n = 2", "r²SCAN+rVV10": 7.55, "one-shot HSE06": 8.29, "HSE06": 8.34}], "agreement": {"margin": 0.05, "all methods": {"on_each_member's_sign": {"agree": 2, "disagree": 0}, "on_each_pair's_order": {"agree": 1, "disagree": 0}}, "one-shot HSE06 against r²SCAN+rVV10": {"on_each_member's_sign": {"agree": 2, "disagree": 0}, "on_each_pair's_order": {"agree": 1, "disagree": 0}, "mean_difference": 0.74, "mean_absolute_difference_as_percent_of_the_mean_size": 9.6, "mean_absolute_difference_in_changes_between_members_as_percent_of_their_mean_size": 0.0}, "HSE06 against r²SCAN+rVV10": {"on_each_member's_sign": {"agree": 2, "disagree": 0}, "on_each_pair's_order": {"agree": 1, "disagree": 0}, "mean_difference": 0.775, "mean_absolute_difference_as_percent_of_the_mean_size": 10.1, "mean_absolute_difference_in_changes_between_members_as_percent_of_their_mean_size": 9.4}}}, {"quantity": "the energy of the change from the bare film, against free HF at 0 K, in eV for each (HF taken up)", "methods_and_checks": ["Single points, in VASP unless another code is named, on r²SCAN+rVV10 structures that the learned potential PET-MAD searched, at 0 K with static nuclei. One-shot HSE06 is HSE06's energy and levels on r²SCAN+rVV10's orbitals, without self-consistency. It hasn't been checked against measurements. A search with twice the effort, from another seed, found a lower form, by over 0.02 J/m², in 3 of 34 films with an ending or moved ions that keep their phase. The largest gain was 0.09 J/m², or 8% of their mean surface energy. The records give the forms so found, but a film with no such start may have missed as much."], "members": [{"member": "n = 1", "r²SCAN+rVV10": -2.101, "r²SCAN": -2.0, "PBEsol": -1.863, "LDA": -2.272, "one-shot HSE06": -1.787, "HSE06": -1.79}, {"member": "n = 2", "r²SCAN+rVV10": -2.199, "r²SCAN": -2.081, "PBEsol": -1.937, "LDA": -2.355, "one-shot HSE06": -1.873, "HSE06": -1.875}], "agreement": {"margin": 0.03, "all methods": {"on_each_member's_sign": {"agree": 2, "disagree": 0}, "on_each_pair's_order": {"agree": 1, "disagree": 0}}, "r²SCAN against r²SCAN+rVV10": {"on_each_member's_sign": {"agree": 2, "disagree": 0}, "on_each_pair's_order": {"agree": 1, "disagree": 0}, "mean_difference": 0.109, "mean_absolute_difference_as_percent_of_the_mean_size": 5.1, "mean_absolute_difference_in_changes_between_members_as_percent_of_their_mean_size": 17.3}, "PBEsol against r²SCAN+rVV10": {"on_each_member's_sign": {"agree": 2, "disagree": 0}, "on_each_pair's_order": {"agree": 1, "disagree": 0}, "mean_difference": 0.25, "mean_absolute_difference_as_percent_of_the_mean_size": 11.6, "mean_absolute_difference_in_changes_between_members_as_percent_of_their_mean_size": 24.5}, "LDA against r²SCAN+rVV10": {"on_each_member's_sign": {"agree": 2, "disagree": 0}, "on_each_pair's_order": {"agree": 1, "disagree": 0}, "mean_difference": -0.163, "mean_absolute_difference_as_percent_of_the_mean_size": 7.6, "mean_absolute_difference_in_changes_between_members_as_percent_of_their_mean_size": 15.3}, "one-shot HSE06 against r²SCAN+rVV10": {"on_each_member's_sign": {"agree": 2, "disagree": 0}, "on_each_pair's_order": {"agree": 1, "disagree": 0}, "mean_difference": 0.32, "mean_absolute_difference_as_percent_of_the_mean_size": 14.9, "mean_absolute_difference_in_changes_between_members_as_percent_of_their_mean_size": 12.2}, "HSE06 against r²SCAN+rVV10": {"on_each_member's_sign": {"agree": 2, "disagree": 0}, "on_each_pair's_order": {"agree": 1, "disagree": 0}, "mean_difference": 0.317, "mean_absolute_difference_as_percent_of_the_mean_size": 14.8, "mean_absolute_difference_in_changes_between_members_as_percent_of_their_mean_size": 13.3}}}, {"quantity": "the mean surface stress, in N/m", "methods_and_checks": ["Single points, in VASP unless another code is named, on r²SCAN+rVV10 structures that the learned potential PET-MAD searched, at 0 K with static nuclei. One-shot HSE06 is HSE06's energy and levels on r²SCAN+rVV10's orbitals, without self-consistency. It hasn't been checked against measurements. A search with twice the effort, from another seed, found a lower form, by over 0.02 J/m², in 3 of 34 films with an ending or moved ions that keep their phase. The largest gain was 0.09 J/m², or 8% of their mean surface energy. The records give the forms so found, but a film with no such start may have missed as much."], "members": [{"member": "n = 1", "r²SCAN+rVV10": 1.35}, {"member": "n = 2", "r²SCAN+rVV10": -1.18}]}]}